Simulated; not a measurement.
{"formula": "C8H2Cu2O6", "space_group": "R-3", "property": "magnetic ground state among collinear orders", "method": {"name": "r²SCAN+rVV10", "program": "dft", "known_error": "On insulators without a U in our tests, it told rightly whether a magnet has a net moment or is an antiferromagnet in 124 of 135, missed measured ordered moments by 0.4 μB on average, and gave an order to 9 of 22 that really have none. Its competing phases and elements may have used any of our builds. Put on one zero, their energies agreed within 0.13 meV per atom in nine of ten, but about one magnetic run in fifty ended in another state."}, "notes": ["The moments are spins alone, and a site's is that within a sphere whose radius is about 0.4 of its atom's shortest bond.", "A label such as O1 counts that element's sites, in the structure's order.", "r²SCAN binds monovalent Cu in oxides too weakly against divalent Cu and the metal, by about 0.1 eV for each Cu atom in our test against measurement. So it makes Cu₂O unstable against CuO and Cu, though the real one is stable.", "Without a U, the gap in r²SCAN+rVV10 of a compound with moments on an open d shell can be several times too narrow."], "caution": "Some of these results are doubtful; see the notes after them.", "values": {"magnetic_order": "antiferromagnetic", "kind_of_order_is_decided_in_this_method": true, "net_moment_μB_per_formula_unit": 0.0, "site_moments_μB": {"Cu": [0.62, -0.62], "O1": [0.04, -0.04], "O3": [0.05, -0.05]}, "list_of_orders": [{"order": "the ground state's order (spins opposed in all of the Cu–Cu pairs at 2.96 Å and none at 7.37 Å)", "energy_meV_per_magnetic_atom": -15.9}, {"order": "spins opposed in 2/3 of the Cu–Cu pairs at 2.96 Å and all at 7.37 Å", "energy_meV_per_magnetic_atom": -13.3}, {"order": "spins opposed in none of the Cu–Cu pairs at 2.96 Å and all at 7.37 Å", "energy_meV_per_magnetic_atom": -12.6}, {"order": "spins opposed in all of the Cu–Cu pairs at 2.96 Å and all at 7.37 Å", "energy_meV_per_magnetic_atom": -10.9}, {"order": "parallel spins", "energy_meV_per_magnetic_atom": 0}]}, "structure": {"cell": {"a": 25.828, "c": 6.216}, "sites": [["Cu", "18f", 0.0155, 0.2952, 0.1542], ["H", "18f", 0.0374, 0.5308, 0.1309], ["C", "18f", 0.0058, 0.4602, 0.3621], ["C", "18f", 0.0088, 0.4192, 0.2029], ["C", "18f", 0.0151, 0.5577, 0.4249], ["C", "18f", 0.0212, 0.5174, 0.2932], ["O", "18f", 0.0226, 0.6372, 0.7735], ["O", "18f", 0.0269, 0.6102, 0.3403], ["O", "18f", 0.0406, 0.4414, 0.0371]], "relaxed_in": "r²SCAN+rVV10", "starting_structure": "a measured one from the Crystallography Open Database"}, "ground_state": {"method": "r²SCAN+rVV10", "program": "dft", "energy_above_hull_meV_per_atom": 236}, "notes_on_the_results": {"notes": ["By their coarse meshes of k-points, the list's energies can be several meV off.", "Spins are opposed in all of the Cu–Cu pairs at 2.98 Å.", "This is the lowest state found from 12 collinear starts. The list's distances and energies, per Cu, are from rougher runs with fewer k-points, on the structure relaxed from parallel spins. With the two compared states relaxed and with the full k-points, this state lies 17.7 meV per Cu below parallel spins. The list leaves out further states, from −10.7 up."]}}